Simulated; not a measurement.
{"formula": "Tl6SeI4", "space_group": "P4/mnc", "property": "relaxed structure and ground state", "method": {"name": "r²SCAN-L", "program": "VASP 6.6.1", "in_general": "The crystal is relaxed with density functional theory in VASP, a plane-wave PAW code, using r²SCAN-L, a meta-GGA functional that takes the density's Laplacian in place of the orbitals' kinetic energy, with spin. DFT starts from a learned potential's guess (PET-MAD or PET-OMat) where that lies near the starting structure, and from the starting structure too where the guess goes far. A few collinear magnetic orders are tried wherever a moment survives, and the relaxation keeps the starting symmetry unless such an order lowers it. All this is at 0 K, for perfectly ordered crystals, without zero-point energy, spin–orbit coupling, a Hubbard U or long-range dispersion forces. VASP gives the energies, forces and stresses, and our own optimiser moves the atoms and the cell, with the stress corrected for the finite cutoff. With moments it converges badly in VASP at these settings. In our tests on 16 small magnets a tenth of its runs failed, and only four crystals had a result after four or more hours on 16 CPUs. Four elements that it doesn't take here converged in it to energies that seem too low by over 0.1 eV per atom, and a compound could do the same.", "caveats": ["Spin–orbit coupling, which is left out, may narrow this gap. In our tests on 202 insulators with thallium, pooled over methods from PBE and r²SCAN to hybrids and G₀W₀, it took 0.15 eV off the gap in the median, and up to 1.0.", "In our tests this functional took one or more elements, which it isn't run on, to energies that seem too low by over 0.1 eV per atom. A compound could do the same."]}, "values": {"volume_Å3_per_atom": 39.57, "density_g_per_cm3": 6.92, "formation_energy_eV_per_atom": -0.699, "band_gap_eV": 1.89, "least_direct_gap_eV": 1.89, "magnetic_order": "none"}, "structure": {"cell": {"a": 9.381, "c": 9.892}, "sites": [["Tl", "4e", 0, 0, 0.302], ["Tl", "8h", 0.105, 0.3127, 0], ["Se", "2a", 0, 0, 0], ["I", "8g", 0.1662, 0.6662, 0.25]], "relaxed_in": "r²SCAN-L", "starting_structure": "a measured one from the Crystallography Open Database", "before_relaxation": {"space_group": "P4/mnc", "cell": {"a": 9.178, "c": 9.675}, "sites": [["Tl", "4e", 0, 0, 0.3054], ["Tl", "8h", 0.1095, 0.317, 0], ["Se", "2a", 0, 0, 0], ["I", "8g", 0.163, 0.663, 0.25]]}}, "measured": ["Measured at an unlisted temperature: a = 9.178 Å and c = 9.675 Å (Johnsen et al., Journal of the American Chemical Society, 2011; COD 4106340). The relaxed volume is 6.8% larger. In the measured cell, the relaxed fractional coordinates put every atom within 0.06 Å of its measured place."], "notes_on_the_results": {"notes": ["Relaxed Tl₆SeI₄: space group P4/mnc, 22 atoms in the primitive cell, 39.57 Å³ per atom, 6.92 g/cm³", "Neighbours: Tl1 has 1 Se at 2.99 Å and 4 I at 3.54 Å. Tl2 has 1 Se at 3.09 Å, 6 I (4 at 3.55 and 2 at 4.18 Å) and 1 Tl at 4.03 Å. Se has 6 Tl (2 at 2.99 and 4 at 3.09 Å). I has 8 Tl (2 at 3.54, 4 at 3.55 and 2 at 4.18 Å). The shortest Tl–Tl distance is 3.92 Å.", "Formation energy: −0.699 eV per atom, from hcp Tl (space group P6_3/mmc), trigonal Se (space group P3_121) and solid I₂ (space group Cmce).", "Magnetism: no moments survive from a start with parallel spins.", "Band gap (r²SCAN-L): 1.89 eV, direct, at Γ. Spin–orbit coupling, which is left out, may narrow this gap. In our tests on 202 insulators with thallium, pooled over methods from PBE and r²SCAN to hybrids and G₀W₀, it took 0.15 eV off the gap in the median, and up to 1.0."]}, "run_times": {"this_calculation": ["VASP, r²SCAN-L single point (22 atoms, 8 k-points, spin-polarised, light settings): 23 min on 4 vCPUs (AMD EPYC).", "The learned potential PET-OMat, finite-difference Hessian to precondition DFT's relaxation, 2 runs (22 atoms): 7 to 13 s each on 4 vCPUs (AMD EPYC).", "VASP, r²SCAN-L relaxation, 2 runs (22 atoms): 36 min (8 k-points, 4 steps) and 38 min (36 k-points, 3 steps) on 16 vCPUs.", "VASP, r²SCAN-L single point with band energies (22 atoms, 3×3×3 k-mesh, bands at 57 k-points): 29 min on 16 vCPUs (Intel Xeon).", "Together these used 29 vCPU-hours."]}}